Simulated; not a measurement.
{"formula": "Cs2LiLuBi2", "space_group": "Ibam", "property": "refractive index and optical absorption", "method": {"name": "r²SCAN+rVV10 by independent particles, moved to HSE06's gap, without excitons, local fields, phonons or spin–orbit coupling", "program": "dft", "known_error": "In our tests on 54 crystals with direct gaps over 1.2 eV, it missed the refractive index measured below the gap by 3% on average, while Abbe numbers were about a quarter too high, and absorption near the edge was often only half the measured."}, "notes": ["If p, d or f levels of Bi form a band edge, spin–orbit coupling mixes them, which can brighten a weak or forbidden transition, though not one that parity forbids, and can shrink the spread between polarisations.", "The onsets share the error of HSE06's gap. In our tests on 56 compounds of Tl, Pb or Bi, HSE06 without spin–orbit coupling missed the measured gap by 0.5 eV on average, and was usually too wide.", "Coordinates of k are in the reciprocal axes of the conventional cell.", "The remaining notes are on the crystal's structure and ground state.", "Without spin–orbit coupling, the gap in r²SCAN+rVV10 of a compound of Pb, Bi or Po can be far wider than the real one, as it is in PbTe and Bi₂Te₃.", "With spin–orbit coupling a gap in r²SCAN+rVV10 is usually too narrow, so it needn't be nearer the real one than the gap without."], "caution": "Some of these results are doubtful; see the notes after them.", "structure": {"cell": {"a": 7.35, "b": 17.489, "c": 7.389}, "sites": [["Cs", "8j", 0.2232, 0.1791, 0], ["Li", "4a", 0, 0, 0.25], ["Lu", "4b", 0.5, 0, 0.25], ["Bi", "8j", 0.2438, 0.4094, 0]], "relaxed_in": "r²SCAN+rVV10", "starting_structure": "a guess, made by putting other elements into another crystal's structure, and relaxing or resizing it with learned potentials"}, "values": {"refractive_index_at_long_wavelengths": 2.67, "electronic_permittivity": 7.11, "refractive_index_at_589_nm": 3.46, "refractive_index_at_589_nm_by_polarisation": {"along a": 3.22, "along b": 3.08, "along c": 4.01}, "birefringence_at_long_wavelengths": 0.168, "birefringence_at_589_nm": 0.935, "abbe_number": null, "onset_of_direct_absorption_at_1_per_μm_eV": 2.1, "onset_above_band_gap_eV": 0.68, "onset_of_direct_absorption_at_10_per_μm_eV": 2.36, "direct_absorption_at_589_nm_per_μm": 1.1, "efficiency_of_an_ideal_solar_cell_0.5_μm_thick_by_direct_absorption_percent": 16.6}, "ground_state": {"method": "r²SCAN+rVV10", "program": "dft", "energy_above_hull_meV_per_atom": 0, "magnetic_order": "none"}, "notes_on_the_results": {"notes": ["Every transition is moved up by 0.28 eV, which makes the least direct gap 1.67 eV, as in HSE06. The band gap in HSE06 is 1.42 eV, and without phonons nothing is absorbed between the two.", "The transition across r²SCAN+rVV10's least direct gap, at a point near k = (0.5, 0, 0), is weak: its Kane energy 2|p|²/m is 0.16 eV, as a mean over polarisations (0.00 along a, 0.49 along b and 0.00 along c). The first transition at that point whose mean Kane energy is 1 eV or more lies 0.50 eV higher.", "Direct absorption that is under 1 per μm, but can still matter in a thick piece, begins at the least direct gap of 1.67 eV.", "Some polarisation reaches 1 per μm at 1.70 eV, and at 2.24 eV all of them do, a spread of 0.54 eV. By axis, it is first reached at 2.24 eV along a, 1.70 eV along b and 2.09 eV along c. In between, the strongest absorption falls back to 1.2 per μm, at 2.04 eV.", "Up to 9 eV, the mean ε₂, smoothed by 0.1 eV, has a peak of 9.7 at 4.1 eV.", "Light of 589 nm lies above the direct gap, so the index there is the real part of a complex one, which we haven't tested and which can change fast with the wavelength. The mean index rises by 0.6130 from 656 to 486 nm, for an Abbe number of 4.0, which doesn't count, since the crystal absorbs at or near those wavelengths.", "Sunlight (AM1.5G) offers 31.9 mA/cm² above the band gap of 1.42 eV, of which a film 500 nm thick on a mirror, with no reflection at its front, absorbs 16.3 by direct transitions. With only the radiative loss of a perfect absorber with that gap, a film's efficiency would be 16.6%.", "Spin–orbit coupling, which is left out, narrows the least direct gap by 0.17 eV, and may move the onsets by as much. The absorption at 589 nm could then be much stronger."]}, "run_times": {"this_property": ["HSE06 single point with band energies (12 atoms, 32 k-points, bands at 4 k-points): 73 s on 16 vCPUs (Intel Xeon).", "r²SCAN+rVV10 single point with independent-particle optics (12 atoms, 32 k-points, 166 bands, k·p interpolation between the k-points): 95 s on 4 vCPUs (Intel Xeon).", "r²SCAN+rVV10 single point with independent-particle optics (12 atoms, 32 k-points, 1 k-point for the optics, 32 empty bands): 50 s on 4 vCPUs (Intel Xeon).", "Together these used 29 vCPU-minutes."]}}